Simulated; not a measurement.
{"formula": "LiCl·H2O", "space_group": "Cmcm", "property": "point defect", "of": {"defect": "C on O's site"}, "method": {"name": "r²SCAN supercell at one k-point, searched from several starting structures in PBEsol, corrected for its size, and set against HSE06's band edges", "program": "VASP 6.6.1, with our DFT code for the band edges and the permittivity, and pydefect 0.10.1 for the correction", "known_error": "Twenty-four acceptors' levels were 0.26 eV from measured ones on average, and mostly too deep; formation energies were 0.5 eV off for Schottky and Frenkel pairs, nearly all in halides, and a like calculation of neutral oxygen vacancies was 0.8 eV off."}, "notes": ["Charges from +2 to −2 were calculated, in a supercell of 80 atoms whose images lie 10.7 Å apart. There, at one mean-value k-point, away from Γ, VASP relaxed 18 defect structures with PBEsol, and then, with r²SCAN, the best at each charge that the defect held. A relaxation stops, often at its first step in the second functional, once it is predicted to gain under 4 meV more in the first or 8 meV in the second, and that gain is counted. One that runs out of steps may have up to 50 meV left. The size correction (after Kumagai and Oba) uses a static permittivity of 8.6 to 9.5 by axis.", "Only the nearest neighbours are listed, so longer bonds may be left out.", "The remaining notes are on the crystal's structure and ground state.", "The gap in r²SCAN is typically 20 to 30% too narrow, by our tests."], "caution": "Some of these results are doubtful; see the notes after them.", "structure": {"cell": {"a": 7.592, "b": 7.681, "c": 7.591}, "sites": [["Li", "4a", 0, 0, 0], ["Li", "4c", 0, 0.3197, 0.25], ["O", "8f", 0, 0.2652, 0.507], ["H", "16h", 0.1004, 0.3147, 0.5705], ["Cl", "8g", 0.2389, 0.0248, 0.25]], "relaxed_in": "r²SCAN", "starting_structure": "a measured one from the Crystallography Open Database"}, "values": {"stable_charges": null, "transition_levels": null, "formation_energy_with_fermi_level_at_valence_band_top_eV": null, "formation_energy_with_fermi_level_in_mid_gap_eV": null}, "ground_state": {"method": "r²SCAN", "program": "our DFT code", "energy_above_hull_meV_per_atom": 0, "magnetic_order": "none"}, "notes_on_the_results": {"notes": ["The band edges are HSE06's, by our DFT code, 6.9 eV apart. Aligned by the mean electrostatic potential, HSE06's valence-band top lies 0.59 eV below r²SCAN's, and its conduction-band bottom 0.20 eV above r²SCAN's, whose gap is 6.15 eV with the supercell's settings. Unless it is said below, a deep level stays put while those edges move, so its depth changes by that edge's shift.", "The defect's levels aren't settled, since at a charge of −2 the whole cell rearranged. Started from the same rearrangement, the perfect supercell gains nothing that matters in PBEsol, so the rearrangement is the defect's own, and reaches too far for this cell.", "The study goes on without counting those runs of the defect, so none of the numbers below is settled. That leaves no calculated state at a charge of −2, though one there may be stable. It may lie far lower, so any formation energy below may be far too high, and any charge beyond those that were calculated is a guess. As the Fermi level rises through the gap, the defect's charge goes from +2 to 0, then −1. (+2/0) lies 2.52 eV above the valence-band top and 4.42 eV below the conduction-band bottom. It takes more than one electron at once (negative U), and there the charge +1 lies 0.47 eV higher. (0/−1) lies 3.60 eV above the valence-band top and 3.34 eV below the conduction-band bottom.", "At a charge of −1, with one unpaired electron and 79% of the atoms' spin on one C, it has 3 H at 1.08 Å, where O had 2 H at 0.98 Å, and lies 0.4 Å off the site, and one H atom has moved 1.8 Å towards the defect's site. At a charge of 0, it has 3 H at 1.09 Å, where O had 2 H at 0.98 Å, and lies 1.5 Å off the site, and one H atom has moved 2.2 Å off its site. At a charge of +2, it has 2 H at 1.09 Å, where O had 2 H at 0.98 Å, and lies 1.4 Å off the site, and one O atom has moved 1.4 Å towards the defect's site.", "Formation energy, not settled: 5.42 eV with the Fermi level in mid-gap (0.37 eV at the valence-band top and 2.07 eV at the conduction-band bottom), under the conditions of growth that favour the defect most, with chemical potentials, counted from the elements at 0 K, of −0.82 eV for C and −1.81 eV for O, in equilibrium with Cl₂ gas at 1000 K and 1 bar, H₂ gas at 1000 K and 1 bar, solid LiCl from the Materials Project and solid Li₂CO₃ from the Materials Project.", "At a charge of −1 the defect can capture a hole from the valence-band top, which frees 3.60 eV. Its luminescence isn't settled, since its levels aren't, so these numbers are only for information. The atoms then rearrange, by 8.3 amu^½ Å in mass-weighted distance, and give 2.56 eV to phonons, so the emission peaks at 1.04 eV. Of that relaxation, 0.51 eV is the correction for the cell's size, mostly for the ions' polarisation beyond it. The motion and its forces are only those within the cell. An atom moves by 1.5 Å or more, so that distance is too long if a like site lies nearer. By the forces that set off that motion, the phonons' mean energy is 37 meV, and so the Huang–Rhys factor is 70. That makes the band 0.72 eV wide at half its height in the cold, and 0.92 eV at 300 K. The two states' parabolas cross 0.11 eV up, which is the classical barrier to capture without light. Any error in HSE06's gap passes into these energies.", "At a charge of +2, +1 and −2 at least one starting structure didn't settle, or rearranged the whole cell, and is left out.", "These further numbers aren't settled. A state at a charge of −2 isn't counted, since the whole cell rearranged. If it is counted, then by r²SCAN's own states, at +2, +1, 0, −1 and −2, (−1/−2) lies 3.18 eV below the conduction-band bottom."]}, "run_times": {"this_property": ["Our DFT code, r²SCAN single point (20 atoms, 36 k-points): 7 s on 4 vCPUs (AMD EPYC).", "Our DFT code, HSE06 single point with band energies (20 atoms, 32 k-points, bands at 1 k-point): 22 s on 16 vCPUs (AMD EPYC).", "Our DFT code, r²SCAN single point with band energies (20 atoms, 108 k-points, bands at 4 k-points): 10 s on 4 vCPUs (AMD EPYC).", "Our DFT code, r²SCAN DFPT Γ-point phonons, permittivity and Born charges with their ground state (20 atoms, 36 k-points, further k-points of its own for the field's response): 22 s on 16 vCPUs (AMD EPYC).", "pydefect, finite-size charge corrections, 23 runs: 2 to 3 s each on 4 vCPUs, summing to 51 s.", "Its runs, timed or not, include those on the perfect crystal, and any on an element, but not those behind its hull of competing phases."]}}